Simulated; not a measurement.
{"formula": "Zr2WB6", "space_group": "P6/mmm", "property": "relaxed structure and formation energy", "method": {"name": "r²SCAN", "program": "dft", "known_error": "On alloys and other crystals with few anions or none in our tests, it missed measured formation enthalpies by 0.05 eV per atom and volumes by 1.5% on average. Its competing phases and elements may have used any of our builds. Put on one zero, their energies agreed within 0.13 meV per atom in nine of ten, but about one magnetic run in fifty ended in another state."}, "notes": ["A learned potential took the relaxation's first steps, and DFT finished it. No distortion of lower symmetry was looked for, except any that an order of spins or orbitals brings, so the crystal may be unstable against one.", "The values with spin–orbit coupling rest on a further run, with no atom moved and the spins started along c. All the others leave it out.", "The hull is built from a list of measured and predicted phases of these elements, in the same method. Most of those were relaxed by a learned potential and then loosely by DFT, which in a few left the potential's cell as it was.", "In our tests the cohesive energies of 22 transition metals missed by 0.4 eV per atom on average, and a compound carries its elements' errors in proportion.", "The states at the Fermi level are averaged over about 0.1 eV.", "The formation energy is relative to ω-Zr (lower in r²SCAN than its usual form), bcc W and α-rhombohedral B.", "Our list of phases has no other structure of this formula, so none was compared.", "The magnetic orders were compared without spin–orbit coupling, which is strong on W, and can change which is lowest.", "r²SCAN can give a metal moments that are too large, or that the real one lacks, and can choose the wrong order."], "caution": "Some of these results are doubtful; see the notes after them.", "structure": {"cell": {"a": 5.379, "c": 3.487}, "sites": [["Zr", "2c", "1/3", "2/3", 0], ["W", "1a", 0, 0, 0], ["B", "6k", 0.3278, 0, 0.5]], "relaxed_in": "r²SCAN", "before_relaxation": {"source": "a calculated one from the Alexandria database", "space_group": "P6/mmm", "cell": {"a": 5.421, "c": 3.462}, "sites": [["Zr", "2c", "1/3", "2/3", 0], ["W", "1a", 0, 0, 0], ["B", "6k", 0.3278, 0, 0.5]]}}, "values": {"formation_energy_eV_per_atom": -0.732, "energy_above_hull_meV_per_atom": 99, "cohesive_energy_eV_per_atom": 7.01, "band_gap_eV": 0.0, "states_at_fermi_level_per_eV_per_atom": 0.26, "unenhanced_sommerfeld_coefficient_mJ_per_K2_per_mol_of_atoms": 0.62, "density_g_per_cm3": 8.2, "volume_Å3_per_atom": 9.71, "magnetic_order": "ferromagnetic", "kind_of_order_is_decided_in_this_method": false, "net_moment_μB_per_formula_unit": 0.48, "formation_energy_with_spin_orbit_eV_per_atom": -0.725, "band_gap_with_spin_orbit_eV": 0.0, "states_at_fermi_level_with_spin_orbit_per_eV_per_atom": 0.27, "dimensions_of_bonding": 3, "is_polar": false, "nearest_neighbours_Å": {"B–B": 1.76, "W–B": 2.48, "Zr–B": 2.51}, "neighbours": {"Zr": "12 B at 2.51 Å, 5 Zr (3 at 3.11 and 2 at 3.49 Å) and 3 W at 3.11 Å", "W": "12 B at 2.48 Å, 6 Zr at 3.11 Å and 2 W at 3.49 Å", "B": "3 B (2 at 1.76 and 1 at 1.85 Å), 2 W at 2.48 Å and 4 Zr at 2.51 Å"}, "lowest_mixture_of_other_formulas": [{"formula": "ZrB2", "space_group": "P6/mmm", "share_of_atoms": 0.667, "formation_energy_eV_per_atom": -1.063, "structure_is_from": "the Materials Project"}, {"formula": "WB2", "space_group": "P6_3/mmc", "share_of_atoms": 0.333, "formation_energy_eV_per_atom": -0.367, "structure_is_from": "our own calculations"}], "energy_above_that_mixture_meV_per_atom": 99}, "notes_on_the_results": {"notes": ["The magnetic order is undecided, since the lowest states are too close to rank with confidence."]}, "run_times": {"relaxation_and_ground_state": ["The learned potential PET-MAD, first guess at the structure, which DFT may not use (9 atoms): 11 s on 4 vCPUs (AMD EPYC).", "r²SCAN single point, 8 runs: from 7 s (9 atoms, 490 k-points, light settings) to 28 s (9 atoms, 1,400 k-points, spin-polarised) on 4 vCPUs (Intel Xeon), summing to 2.1 min.", "r²SCAN single point, 3 runs (spin-polarised): from 10 s (18 atoms, 240 k-points, light settings) to 25 s (36 atoms, 147 k-points, light settings) on 16 vCPUs, summing to 56 s.", "r²SCAN relaxation, 4 runs (spin-polarised): from 7 s (9 atoms, 539 k-points, 5 steps) to 16 s (18 atoms, 700 k-points, 5 steps) on 16 vCPUs, summing to 42 s.", "r²SCAN single point (18 atoms, 240 k-points, spin-polarised, light settings): 20 s on 16 vCPUs (AMD EPYC).", "r²SCAN single point with band energies (9 atoms, 1,400 k-points, bands at 204 k-points, spin-polarised): 7 s on 16 vCPUs (AMD EPYC).", "r²SCAN single point with density of states (9 atoms, 324 k-points, 2,592-point k-mesh for the density of states, spin-polarised): 6 s on 16 vCPUs (AMD EPYC).", "r²SCAN+SOC single point with density of states (9 atoms, 324 k-points, 2,592-point k-mesh for the density of states): 13 s on 16 vCPUs (AMD EPYC).", "Together these used 47 vCPU-minutes."]}}